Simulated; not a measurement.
{"formula": "MnNbF6", "space_group": "P-1", "property": "shifts of the vibrations at Γ with pressure", "method": {"name": "harmonic modes at Γ, from force constants by displacements in r²SCAN+U, in cells with 2% less and more volume, with the shape and atoms relaxed, in the same magnetic order", "program": "The DFT code, with our own scripts for the modes and their slopes", "known_error": "We haven't tested a magnet's slopes against measurement, but in 14 insulators without moments, half of 62 measured slopes, all under 10 cm⁻¹ per GPa, were met within 0.4."}, "notes": ["A Grüneisen parameter is −d ln ν/d ln V, and a slope is that times the frequency over the bulk modulus, both at zero pressure and 0 K.", "In our tests, two codes' Grüneisen parameters differed by up to 0.15 for lines above 170 cm⁻¹, and mostly by up to 0.4 for those from 90 to 150, and none under 90 was compared. For a line near 90 cm⁻¹ that pressure softens fast, they were −5.9 and −4.4.", "Polar modes are taken at their transverse frequencies.", "The cell's angles change too, so the axes' changes needn't add up to the volume's.", "The remaining notes are on the crystal's structure and ground state.", "r²SCAN+U can choose the wrong magnetic order, or give one to a crystal that really has none."], "caution": "The crystal's structure or ground state is in some doubt; see the notes after the results.", "values": {"highest_mode_slope_cm-1_per_GPa": -10.3, "highest_mode_gruneisen_parameter": -0.15, "least_gruneisen_parameter_of_modes_from_50_cm-1": -1.2, "modes": [{"frequency_cm-1": 87, "symmetry": "Ag", "allowed_in": "Raman", "gruneisen_parameter": 4.2, "slope_cm-1_per_GPa": 41.1, "kinetic_energy_and_motion": "F 100%"}, {"frequency_cm-1": 96, "symmetry": "Ag", "allowed_in": "Raman", "gruneisen_parameter": 3.2, "slope_cm-1_per_GPa": 35.1, "kinetic_energy_and_motion": "F 100%"}, {"frequency_cm-1": 108, "symmetry": "Au", "allowed_in": "infrared", "gruneisen_parameter": -1.2, "slope_cm-1_per_GPa": -14.0, "kinetic_energy_and_motion": "F 86%"}, {"frequency_cm-1": 118, "symmetry": "Au", "allowed_in": "infrared", "gruneisen_parameter": -0.1, "slope_cm-1_per_GPa": -1.2, "kinetic_energy_and_motion": "F 86%"}, {"frequency_cm-1": 152, "symmetry": "Au", "allowed_in": "infrared", "gruneisen_parameter": 0.4, "slope_cm-1_per_GPa": 7.4, "kinetic_energy_and_motion": "F 75%, Mn 21%"}, {"frequency_cm-1": 171, "symmetry": "Ag", "allowed_in": "Raman", "gruneisen_parameter": 2.57, "slope_cm-1_per_GPa": 49.3, "kinetic_energy_and_motion": "F 100%"}, {"frequency_cm-1": 174, "symmetry": "Au", "allowed_in": "infrared", "gruneisen_parameter": -0.02, "slope_cm-1_per_GPa": -0.5, "kinetic_energy_and_motion": "F 48%, Mn 33%, Nb 19%"}, {"frequency_cm-1": 184, "symmetry": "Au", "allowed_in": "infrared", "gruneisen_parameter": -0.11, "slope_cm-1_per_GPa": -2.3, "kinetic_energy_and_motion": "Mn 45%, F 43%"}, {"frequency_cm-1": 190, "symmetry": "Ag", "allowed_in": "Raman", "gruneisen_parameter": 1.79, "slope_cm-1_per_GPa": 38.2, "kinetic_energy_and_motion": "F 100%"}, {"frequency_cm-1": 202, "symmetry": "Au", "allowed_in": "infrared", "gruneisen_parameter": 0.54, "slope_cm-1_per_GPa": 12.4, "kinetic_energy_and_motion": "F 77%"}, {"frequency_cm-1": 219, "symmetry": "Ag", "allowed_in": "Raman", "gruneisen_parameter": 1.45, "slope_cm-1_per_GPa": 35.8, "kinetic_energy_and_motion": "F 100%"}, {"frequency_cm-1": 233, "symmetry": "Ag", "allowed_in": "Raman", "gruneisen_parameter": 0.68, "slope_cm-1_per_GPa": 17.7, "kinetic_energy_and_motion": "F 100%"}, {"frequency_cm-1": 276, "symmetry": "Au", "allowed_in": "infrared", "gruneisen_parameter": 0.62, "slope_cm-1_per_GPa": 19.3, "kinetic_energy_and_motion": "F 43%, Mn 34%, Nb 23%; stretches Mn–F"}, {"frequency_cm-1": 292, "symmetry": "Au", "allowed_in": "infrared", "gruneisen_parameter": 0.47, "slope_cm-1_per_GPa": 15.3, "kinetic_energy_and_motion": "Mn 44%, F 33%, Nb 24%; stretches Mn–F"}, {"frequency_cm-1": 320, "symmetry": "Au", "allowed_in": "infrared", "gruneisen_parameter": 0.59, "slope_cm-1_per_GPa": 21.1, "kinetic_energy_and_motion": "F 49%, Mn 30%, Nb 21%; stretches Mn–F"}, {"frequency_cm-1": 349, "symmetry": "Ag", "allowed_in": "Raman", "gruneisen_parameter": -0.57, "slope_cm-1_per_GPa": -22.4, "kinetic_energy_and_motion": "F 100%; stretches Nb–F and Mn–F"}, {"frequency_cm-1": 381, "symmetry": "Ag", "allowed_in": "Raman", "gruneisen_parameter": -0.18, "slope_cm-1_per_GPa": -7.6, "kinetic_energy_and_motion": "F 100%; stretches Nb–F"}, {"frequency_cm-1": 484, "symmetry": "Au", "allowed_in": "infrared", "gruneisen_parameter": -0.1, "slope_cm-1_per_GPa": -5.3, "kinetic_energy_and_motion": "F 80%, Nb 20%; stretches Nb–F"}, {"frequency_cm-1": 502, "symmetry": "Au", "allowed_in": "infrared", "gruneisen_parameter": -0.04, "slope_cm-1_per_GPa": -2.2, "kinetic_energy_and_motion": "F 77%, Nb 23%; stretches Nb–F"}, {"frequency_cm-1": 521, "symmetry": "Au", "allowed_in": "infrared", "gruneisen_parameter": 0.01, "slope_cm-1_per_GPa": 0.3, "kinetic_energy_and_motion": "F 73%, Nb 26%; stretches Nb–F"}, {"frequency_cm-1": 626, "symmetry": "Ag", "allowed_in": "Raman", "gruneisen_parameter": -0.15, "slope_cm-1_per_GPa": -10.3, "kinetic_energy_and_motion": "F 100%; stretches Nb–F and Mn–F"}], "bulk_modulus_GPa": 8.9, "percent_change_of_axes_for_1_percent_of_volume": {"a": 0.63, "b": 0.54, "c": 0.06}}, "structure": {"cell": {"a": 5.231, "b": 5.313, "c": 5.599, "alpha": 64.14, "beta": 64.56, "gamma": 62.1}, "sites": [["Mn", "1a", 0, 0, 0], ["Nb", "1h", 0.5, 0.5, 0.5], ["F", "2i", 0.1546, 0.3672, 0.7414], ["F", "2i", 0.2592, 0.8629, 0.2631], ["F", "2i", 0.3635, 0.7398, 0.7521]], "relaxed_in": "r²SCAN+U (U = 1.7 eV on Mn)", "starting_structure": "a measured one from the Crystallography Open Database"}, "ground_state": {"method": "r²SCAN+U", "program": "dft", "energy_above_hull_meV_per_atom": 0, "magnetic_order": "antiferromagnetic", "kind_of_order_is_decided_in_this_method": false}, "notes_on_the_results": {"notes": ["A separate calculation of its harmonic spectrum, by frozen waves, found no imaginary mode at its own wavevectors.", "The remaining notes are on the crystal's structure and ground state.", "The crystal's relaxation began in space group R-3 with 8 atoms in the primitive cell, and didn't keep that symmetry.", "The magnetic order is undecided, since the lowest states are too close to rank with confidence.", "The gap depends on the order: in r²SCAN+U and on the same k-points, another state, with a net moment of 4.0 μB per formula unit, has a gap that is 0.12 eV narrower.", "The crystal has moments on Nb, which has no U, and in our tests on such compounds the gap in r²SCAN+U was typically a third of HSE06's."]}, "run_times": {"this_property": ["r²SCAN+U relaxation in a fixed cell, 11 runs (16 atoms, 168 k-points, spin-polarised): from 24 s (1 step) to 76 s (7 steps) on 16 vCPUs (AMD EPYC), summing to 8.1 min.", "r²SCAN+U finite-difference Γ-point phonons with their ground state, 3 runs (16 atoms, 96 k-points, spin-polarised): 4.4 to 9.9 min each on 16 vCPUs, summing to 19 min.", "Together these used 7.2 vCPU-hours."]}}